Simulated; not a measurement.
{"formula": "C14H12O3", "space_group": "P-1", "property": "effective masses", "method": {"name": "r²SCAN+rVV10 without spin–orbit coupling or phonons, as the bare bands' conductivity masses, averaged over each edge's carriers at 300 K", "program": "The DFT code and BoltzTraP2 26.3.1"}, "notes": ["A carrier's mass is the harmonic mean over directions.", "The distance to the next band is the least at one k-point, among the states within 0.1 eV of the edge.", "A density-of-states mass gives the effective density of states at 300 K, and can lie under the conductivity mass where a band isn't parabolic.", "Values are capped at 50 mₑ. A heavier mass is only rough, and the interpolation's noise can make it far too light.", "Coordinates of k are in the reciprocal axes of the conventional cell.", "The remaining notes are on the crystal's structure and ground state.", "In a crystal of molecules, the gap in r²SCAN+rVV10 was typically 35 to 45% narrower than by G₀W₀ in our tests."], "caution": "The crystal's structure or ground state is in some doubt; see the notes after the results.", "structure": {"cell": {"a": 4.87, "b": 7.726, "c": 14.581, "alpha": 95.73, "beta": 94.38, "gamma": 101.87}, "sites": [["C", "2i", 0.0478, 0.2037, 0.387], ["C", "2i", 0.0944, 0.5193, 0.6384], ["C", "2i", 0.0823, 0.3888, 0.4057], ["C", "2i", 0.1709, 0.8887, 0.68], ["C", "2i", 0.2407, 0.113, 0.4371], ["C", "2i", 0.2265, 0.6356, 0.1472], ["C", "2i", 0.2649, 0.1293, 0.8629], ["C", "2i", 0.3095, 0.6132, 0.704], ["C", "2i", 0.3471, 0.7959, 0.725], ["C", "2i", 0.3045, 0.1957, 0.0361], ["C", "2i", 0.3321, 0.6568, 0.062], ["C", "2i", 0.3716, 0.1528, 0.7784], ["C", "2i", 0.3731, 0.7324, 0.2279], ["C", "2i", 0.4141, 0.2239, 0.9442], ["H", "2i", 0.0686, 0.3766, 0.621], ["H", "2i", 0.0285, 0.5433, 0.1515], ["H", "2i", 0.0641, 0.0386, 0.8646], ["H", "2i", 0.0802, 0.1975, 0.0337], ["H", "2i", 0.2193, 0.5793, -0.0007], ["H", "2i", 0.2517, 0.4599, 0.4565], ["H", "2i", 0.294, 0.7202, 0.2948], ["H", "2i", 0.3288, 0.0661, 0.0557], ["H", "2i", 0.4528, 0.5441, 0.7383], ["H", "2i", 0.4184, 0.2983, 0.0904], ["H", "2i", 0.4396, 0.8517, 0.4741], ["H", "2i", 0.5179, 0.869, 0.7748], ["O", "2i", 0.2128, 0.0691, 0.6973], ["O", "2i", 0.225, 0.9506, 0.4251], ["O", "2i", 0.4344, 0.2206, 0.4963]], "relaxed_in": "r²SCAN+rVV10", "starting_structure": "a measured one from the Crystallography Open Database"}, "values": {"electron_mass_mₑ": 3.4, "electron_masses_by_direction_mₑ": {"at 5° from a": 1.3, "at 8° from the normal to the ac plane": 12, "normal to the ab plane": "over 50"}, "electron_density_of_states_mass_mₑ": 4.4, "effective_density_of_conduction_states_at_300_K_per_cm3": 2.3e+20, "conduction_bottom_at": "zone-boundary point k = (0, 0.5, 0)", "distance_to_the_next_conduction_band_eV": 0.23, "hole_mass_mₑ": 14, "hole_masses_by_direction_mₑ": {"at 29° from the normal to the ac plane": 6.9, "at 26° from a": 19, "at 8° from [1−11]": "over 50"}, "hole_density_of_states_mass_mₑ": 9.4, "effective_density_of_valence_states_at_300_K_per_cm3": 7.2e+20, "valence_top_at": "Γ", "distance_to_the_next_valence_band_eV": 0.04}, "ground_state": {"method": "r²SCAN+rVV10", "program": "dft", "energy_above_hull_meV_per_atom": 186, "magnetic_order": "none"}, "notes_on_the_results": {"notes": ["Electrons, whose edge lies at the zone-boundary point k = (0, 0.5, 0): 1.28 mₑ at 5° from a, 11.5 at 8° from the normal to the ac plane and 1000 normal to the ab plane, with a harmonic mean of 3.44. Their density-of-states mass, with all bands and valleys, is 4.42 mₑ. At the edge's own wavevector, the next band lies 0.46 eV higher. Among the states within 0.1 eV of the edge, that vertical distance falls to about 0.23 eV.", "Holes, whose edge lies at Γ: 6.90 mₑ at 29° from the normal to the ac plane, 18.8 at 26° from a and 57 at 8° from [1−11], with a harmonic mean of 13.9. Their density-of-states mass, with all bands and valleys, is 9.38 mₑ. At the edge's own wavevector, the next band lies 0.11 eV lower. Among the states within 0.1 eV of the edge, that vertical distance falls to about 0.04 eV.", "The remaining notes are on the crystal's structure and ground state.", "Its volume ends 8% smaller and its cell's a ends 6% shorter than in the measured structure from which it began. The calculation leaves out thermal and zero-point expansion."], "on_the_method": {"known_error": "We have no test on crystals of molecules or on bands as narrow as its electrons' and holes', whose masses depend strongly on the functional, and whose real carriers often hop as small polarons."}}, "run_times": {"this_property": ["r²SCAN+rVV10 single point with band energies, 5 runs (58 atoms, 20 k-points): from 20 s (bands at 58 k-points) to 2.0 min (bands at 320 k-points) on 16 vCPUs, summing to 5.0 min.", "BoltzTraP2, band interpolation and Boltzmann transport (58 atoms, 5 bands, 582 irreducible k-points): 5 s on 4 vCPUs (Intel Xeon).", "Together these used 81 vCPU-minutes."]}}